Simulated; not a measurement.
{"formula": "CaAl2Si6O16·5H2O", "space_group": "P2_1", "property": "a calculation that gave no result", "of": {"calculation": "Bader's analysis"}, "method": {"name": "Bader's analysis, for the crystal as relaxed in r²SCAN", "program": "dft"}, "notes": ["The remaining notes are on the crystal's structure and ground state.", "The gap in r²SCAN is typically 20 to 30% too narrow, by our tests."], "structure": {"cell": {"a": 7.271, "b": 17.4, "c": 7.451, "beta": 105.41}, "sites": [["Ca", "2a", 0.1952, 0.0003, 0.1492], ["Al", "2a", 0.2587, 0.8751, 0.5638], ["Al", "2a", 0.407, 0.644, 0.7568], ["H", "2a", -0.0064, 0.6409, 0.703], ["H", "2a", 0.0143, 0.5823, 0.1941], ["H", "2a", 0.0689, 0.0075, 0.7424], ["H", "2a", 0.0373, 0.85, 0.9756], ["H", "2a", 0.1979, 0.1616, 0.2472], ["H", "2a", 0.1699, 0.8355, 0.1768], ["H", "2a", 0.2144, 0.4404, 0.8687], ["H", "2a", 0.2148, 0.5282, 0.8921], ["H", "2a", 0.4239, 0.9195, 0.9349], ["H", "2a", 0.4649, 0.0054, 0.9183], ["Si", "2a", 0.1328, 0.7135, 0.4001], ["Si", "2a", 0.1715, 0.3854, 0.4071], ["Si", "2a", 0.2833, 0.2688, 0.7383], ["Si", "2a", 0.3734, 0.3006, 0.159], ["Si", "2a", 0.3973, 0.6417, 0.1864], ["Si", "2a", 0.4805, 0.5132, 0.4812], ["O", "2a", 0.0498, 0.9018, 0.6192], ["O", "2a", 0.0874, 0.0448, 0.8425], ["O", "2a", 0.0983, 0.2144, 0.6739], ["O", "2a", 0.103, 0.1214, 0.24], ["O", "2a", 0.1307, 0.4844, 0.852], ["O", "2a", 0.1499, 0.8684, 0.0667], ["O", "2a", 0.1947, 0.3345, 0.2302], ["O", "2a", 0.1941, 0.6735, 0.6016], ["O", "2a", 0.2011, 0.6609, 0.2455], ["O", "2a", 0.2132, 0.7997, 0.403], ["O", "2a", 0.2756, 0.3377, 0.5926], ["O", "2a", 0.2805, 0.4669, 0.4137], ["O", "2a", 0.2961, 0.3112, 0.9341], ["O", "2a", 0.3391, 0.9552, 0.4619], ["O", "2a", 0.3589, 0.6217, 0.9696], ["O", "2a", 0.4092, 0.2116, 0.2125], ["O", "2a", 0.4379, 0.8513, 0.7625], ["O", "2a", 0.468, 0.216, 0.7534], ["O", "2a", 0.443, 0.9675, 0.0056], ["O", "2a", 0.4938, 0.566, 0.3032], ["O", "2a", 0.495, 0.5637, 0.6651]], "relaxed_in": "r²SCAN", "starting_structure": "a measured one from the Crystallography Open Database"}, "ground_state": {"method": "r²SCAN", "program": "dft", "energy_above_hull_meV_per_atom": 6, "magnetic_order": "none"}, "notes_on_the_results": {"notes": ["The DFT code has no result, since this run didn't finish."]}, "run_times": {"this_calculation": ["r²SCAN single point with Bader charges, stopped by an error, 3 runs (80 atoms, 60 k-points): 2.5 to 8.0 min each on 16 vCPUs (AMD EPYC), summing to 14 min."]}}